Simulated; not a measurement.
{"fragment": "C2H4", "formula": "C2H4", "covered_by": "C2H5*, 6 in the cell, or 4.1 a nm²", "face": "θ-CuAl₂(001)", "about": "Part of a network of reactions for the thermal atomic layer deposition of CuAl2 on itself. The slab was cut from the crystal at rev-vdW-DF2's lattice (a = 6.044, c = 4.870 Å), and is 7.1 Å thick, with its lowest 55% of atoms held and Al outermost. In rev-vdW-DF2 it had the lowest surface energy of 29 endings of 9 low-index faces that aren't polar, each in its smallest cell, at chemical potentials midway between those of the film's equilibria with its two neighbouring solids. In rev-vdW-DF2's tests of this slab with Cl, CO and an adatom, a finer k-mesh than the energies' moved an energy of adsorption by up to 0.07 eV (5.8%), a wider cell (where the site was the same) by 0.02 eV (1.8%), and more held layers by 0.10 eV (8.0%), where the percentages are of those energies' mean size. The film is taken to be this form of the crystal, though it may grow in another, or be amorphous.", "method": "Plane-wave PAW DFT in our DFT code. rev-vdW-DF2 made the structures and vibrations, from starts that learned potentials proposed, and r²SCAN+rVV10, optB88-vdW and RPBE are single points on those structures. optB88-vdW is close kin to rev-vdW-DF2, so their agreement shows little. RPBE has no dispersion, so it binds large fragments too weakly, to the slab and to each other. A star marks what is adsorbed. Energies are electronic, with no zero-point energy unless they say so. PET-MAD ran with D3 dispersion. The slab is Al64Cu24, with its lowest 48 atoms held, in a cell of 1.46 nm² by 25 Å, with a dipole correction. Its k-mesh is 3×3 for structures and 3×3 for energies, which are extrapolated from a Gaussian smearing of 0.2 eV. Each energy had a search for lower electronic states. rev-vdW-DF2's also tested for a magnet, and the other methods have spin only where it found one. In a bond or a structure the slab's atoms are marked (s) and the layer's (l), and z is from the slab's highest atom under the layer alone. Atoms count as bonded within 1.22 times the sum of their covalent radii plus 0.1 Å, and hollows of different stacking aren't told apart. Wavenumbers are with the slab held still, so by the reduced mass the stretch of a bond to one of its atoms is too low, by up to about half where that atom is much the lighter. The layer is held still too, so the stretch of a heavy atom's bond to one of its light atoms can be several times too low. The layer's copies are spectators, and whatever the equation names is added to them. Every structure has that same count, which stay whole on the slab but are arranged anew, and its energy is taken against the layer alone, as its own search arranged it, which needn't be the lowest way. What is added can squeeze the spectators into the rest of a small cell, which can cost more than on a wide face at this coverage. Only a metal atom that is added, bare or in a complex, may bond to spectators, and not if one of its ligands is their like. Any other bond to one counts as another species, and so as another step. Whether such a layer would form, or last at a process's temperature, isn't tested here.", "the_layer_alone_in_rev-vdW-DF2": {"copies_by_their_bonds": {"C to 1 Al": 6}, "it_rebuilds_the_face": "It moves atoms of the slab by up to about 0.9 Å."}, "known_errors": ["Against 9 binding energies of H, O and small molecules on Ru, Rh and Ir, derived from measurements, the mean absolute error was 0.33 eV (29% of the mean size) in rev-vdW-DF2, 0.49 (43%) in r²SCAN+rVV10, 0.33 (29%) in optB88-vdW and 0.29 (25%) in RPBE. In rev-vdW-DF2, all of them were too strong. RPBE's error is mostly that of NH₃ and two alkanes, which it binds too weakly or not at all. In rev-vdW-DF2, 7 differences between them of over 0.2 eV (0.61 on average) were 25% off, and 100% had the right sign. So rev-vdW-DF2 missed our pass mark (0.2 eV and 25%, with differences under 50% off and 85% right in sign). Trends between faces are barely tested. No measured case had a halogen, a precursor or a large ligand, or was on Mo or a compound.", "That check is of clean faces. Among spectators only two values were checked, water's binding among O on Ru and CO's barrier to burning among O on Rh (with 0.44 of a layer, against the measured 0.5), and the mean absolute error was 0.18 eV (20% of the mean size) in rev-vdW-DF2, 0.33 (37%) in r²SCAN+rVV10, 0.18 (21%) in optB88-vdW and 0.27 (30%) in RPBE. These are too few for a pass.", "A lower arrangement may exist. A fragment that is no step's reactant has seldom had such a start.", "Of 161 random states and tops on covered faces, a search twice as long from another seed found one lower by over 0.1 eV for 29 (18%), by 1.12 eV at most, and only a higher one for 25. It found one for 1 of the 2 that had none.", "In 14 random cases with no spin in the narrower cells, VASP's r²SCAN+rVV10 gave the saddles' heights over their two ends within 0.008 eV of this program's on average (1.0% of their mean size), and 0.04 eV at worst."], "search": "The learned potential PET-MAD relaxed 56 starts, and then 32 changes to the lowest. Another learned potential relaxed the lowest again. DFT relaxed 3 of the proposed structures.", "reaction": "C2H4(g) → C2H4*", "its_energy_eV": {"covered": {"rev-vdW-DF2": -1.09, "r²SCAN+rVV10": -1.31, "optB88-vdW": -1.17, "RPBE": -0.2, "range": "1.11 eV, 118% of their mean size (0.22 eV without RPBE)", "signs": "agree"}, "clean": {"rev-vdW-DF2": -1.19, "r²SCAN+rVV10": -1.44, "optB88-vdW": -1.24, "RPBE": -0.69}}, "rise_from_the_clean_face_eV": {"rev-vdW-DF2": 0.1, "r²SCAN+rVV10": 0.13, "optB88-vdW": 0.06, "RPBE": 0.49, "range": "0.43 eV, 221% of their mean size (0.07 eV without RPBE)", "signs": "agree"}, "in_rev-vdW-DF2": {"bonded": "C to 1 Al (×2)", "bonded_on_the_clean_face": "C to 1 Al (×2)", "bonds_to_the_slab_Å": {"C1–Al(s)": [2.0], "C4–Al(s)": [2.0]}, "own_bonds_Å": {"C1–H2": 1.11, "C1–H3": 1.11, "C1–C4": 1.54, "C4–H5": 1.1, "C4–H6": 1.11}, "bader_charge_e": -1.35, "bader_charges_e": {"C1": -0.64, "H2": -0.03, "H3": -0.01, "C4": -0.65, "H5": -0.02, "H6": -0.0}, "work_function_eV": {"the_layer_alone": 4.16, "with_it": 4.16}, "to_the_nearest_spectators_Å": ["H2–H(l) 2.21", "H5–H(l) 2.23", "H6–H(l) 2.34"], "structure_Å": "C1 0.00 0.00 1.45; H2 -0.79 -0.77 1.56; H3 -0.10 0.66 2.33; C4 1.39 -0.67 1.41; H5 2.18 0.08 1.61; H6 1.49 -1.42 2.22; Al(s) -0.54 0.98 -0.21; Al(s) 1.94 -1.52 -0.32; H(l) -1.99 -2.34 2.54; H(l) 2.80 2.17 2.07; H(l) 2.73 -3.41 2.31"}, "notes_on_the_results": {"doubts": ["C2H4*, with the layer, moves an atom of the slab by about 0.92 Å, so it doesn't simply lie on the face as that was cut."]}, "run_times": ["a search for a fragment's layers with the learned potential PET-MAD (200 atoms): 8,650 s on 16 vCPUs (AMD EPYC).", "anneals by molecular dynamics, and relaxations with a learned potential, and not DFT (130 atoms): 82 s on one shared H100.", "relaxations with a learned potential, and not DFT, 2 runs (130 to 136 atoms): 2 to 3 s each on one shared H100.", "rev-vdW-DF2 relaxation of a slab in our DFT code, 8 runs (130 to 136 atoms): 135 to 943 s each on 16 vCPUs (AMD EPYC, Intel Xeon).", "rev-vdW-DF2 single point on a slab in our DFT code, with a search for lower electronic states, 3 runs (130 to 136 atoms): 50 to 802 s each on 16 vCPUs (AMD EPYC, Intel Xeon).", "a search for a fragment's poses with the learned potential PET-MAD (94 atoms): 179 s on 16 vCPUs (AMD EPYC).", "a search for a fragment's poses among spectators with the learned potential PET-MAD (136 atoms): 551 s on 16 vCPUs (AMD EPYC).", "r²SCAN+rVV10 single point on a slab in our DFT code, with a search for lower electronic states, 2 runs (130 to 136 atoms): 191 to 381 s each on 16 vCPUs (AMD EPYC, Intel Xeon).", "optB88-vdW single point on a slab in our DFT code, with a search for lower electronic states, 2 runs (130 to 136 atoms): 48 to 56 s each on 16 vCPUs (AMD EPYC).", "RPBE single point on a slab in our DFT code, with a search for lower electronic states, 2 runs (130 to 136 atoms): 40 to 42 s each on 16 vCPUs (AMD EPYC).", "rev-vdW-DF2 force constants of an adsorbate by finite differences in our DFT code (136 atoms): 803 s on 16 vCPUs (AMD EPYC)."]}